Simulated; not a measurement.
{"formula": "TiAg", "space_group": "P4/nmm", "property": "Raman spectrum", "method": {"name": "harmonic modes at Γ, from force constants by perturbation theory in r²SCAN", "program": "The DFT code, with our own scripts for the modes and their symmetries", "known_error": "In our tests on 8 metals, half of 23 measured Raman lines were met within 2.1%, but three were 13 to 15% off."}, "notes": ["The lines' areas aren't calculated.", "The k-points can move a metal's low modes far: in our tests a denser mesh raised one by half in one metal, and made a large imaginary one real in another."], "caution": "Some of these results are doubtful; see the notes after them.", "structure": {"origin_choice": 2, "cell": {"a": 2.898, "c": 8.16}, "sites": [["Ti", "2c", 0.25, 0.25, 0.1158], ["Ag", "2c", 0.25, 0.25, 0.6274]], "relaxed_in": "r²SCAN", "starting_structure": "a calculated one from the Materials Project"}, "values": {"lines_allowed_by_symmetry": 4, "strongest_line_cm-1": null, "strongest_line_percent_of_area": null, "strongest_line_efficiency_1e-9_per_cm_per_sr": null, "total_efficiency_1e-9_per_cm_per_sr": null, "lines": [{"frequency_cm-1": 92, "symmetry": "Eg", "kinetic_energy_and_motion": "Ag 99%"}, {"frequency_cm-1": 135, "symmetry": "A1g", "kinetic_energy_and_motion": "Ag 99%"}, {"frequency_cm-1": 229, "symmetry": "Eg", "kinetic_energy_and_motion": "Ti 99%"}, {"frequency_cm-1": 304, "symmetry": "A1g", "kinetic_energy_and_motion": "Ti 99%"}], "optical_modes_by_where_symmetry_allows_them": {"Raman": "2A1g + 2Eg", "infrared": "A2u + Eu"}}, "ground_state": {"method": "r²SCAN", "program": "dft", "energy_above_hull_meV_per_atom": 0, "magnetic_order": "none"}, "notes_on_the_results": {"notes": ["In r²SCAN the crystal has no gap, so any laser would be in resonance.", "A separate calculation of its harmonic spectrum, by frozen waves, found no imaginary mode at its own wavevectors."]}, "run_times": {"this_property": ["r²SCAN DFPT Γ-point phonons with their ground state (4 atoms, 2,888 k-points): 2.9 min on 16 vCPUs (Intel Xeon)."]}}